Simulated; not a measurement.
{"formula": "Ti2AgAu", "space_group": "P4mm", "property": "optical response and colour of a metal", "method": {"name": "r²SCAN", "program": "dft", "known_error": "In our tests on 21 metals, its reflectance near 633 nm missed the measured one by 4 percentage points in the median, but by 19 to 28 in copper, TiN and AuAl₂, and in an earlier test by 38 in VN."}, "notes": ["The spectrum is that of independent particles, without local fields or spin–orbit coupling. The free electrons' damping isn't calculated, but taken as 0.1 eV. The transitions between bands are smeared by 0.1 eV, and their lifetimes, which would smooth peaks and dips, are left out.", "A reflectance is a flat surface's at normal incidence, and the colour is that of its mirror reflection in daylight. They and ε are means over polarisations. The film is free-standing and has that mean ε, and the sunlight is AM1.5G. The sphere is far smaller than the wavelength, and a value for a range is a mean over photon energy. The dip is the lowest clear local minimum from 390 to 750 nm, and its place is only rough.", "r²SCAN puts the filled d bands of Ag and Au too high, so any transitions from them begin too low, in a true metal by some tenths of an eV.", "The lowest plasmon is taken as the first energy at which ε₁ rises through zero with an ε₂ under 2, or under 5 if that zero is sharp. The strongest peak of energy loss can lie far higher. Over 8 eV ε₁ often grazes zero, so the plasmon can be many eV wide, and another zero could have counted. Its energy hasn't been tested against measurement."], "values": {"unscreened_plasma_energy_of_free_electrons_eV": 3.85, "least_unscreened_plasma_energy_over_polarisations_eV": 2.89, "polarisation_of_plasmon_and_onset": "across c", "lowest_plasmon_eV": 12.25, "interband_onset_eV": null, "reflectance_percent": {"450 nm": 46, "550 nm": 61, "633 nm": 62, "650 nm": 63}, "permittivity_at_633_nm": {"ε1": -4.8, "ε2": 29}, "dip_in_reflectance": {"wavelength_nm": 460, "reflectance_percent": 46}, "interband_ε2": {"0.5 eV": 7.6, "0.75 eV": 22, "1 eV": 39, "1.25 eV": 28, "1.5 eV": 31, "2 eV": 27, "3 eV": 17, "5 eV": 13}, "plasmonic_quality_−ε1/ε2_at_633_nm": 0.17, "colour_CIELAB": {"L*": 82, "a*": -3, "b*": 11, "C*": 11}, "sunlight_absorbed_by_an_opaque_piece_percent": 43, "daylight_through_a_10_nm_film_percent": 20, "width_of_hyperbolic_range_eV": 0.0, "absorption_of_a_small_sphere_in_water_um2_per_um3": {"400 to 700 nm": 14, "700 to 1350 nm": 3.7}, "mean_interband_ε2_from_800_to_2500_nm": 27}, "structure": {"cell": {"a": 3.292, "c": 6.207}, "sites": [["Ti", "1a", 0, 0, 0], ["Ti", "1b", 0.5, 0.5, 0.2633], ["Ag", "1a", 0, 0, 0.504], ["Au", "1b", 0.5, 0.5, 0.7711]], "relaxed_in": "r²SCAN", "starting_structure": "a calculated one from the Open Quantum Materials Database"}, "ground_state": {"method": "r²SCAN", "program": "dft", "energy_above_hull_meV_per_atom": 54, "magnetic_order": "none"}, "notes_on_the_results": {"notes": ["The free electrons' plasma energy is 3.85 eV (4.3 across c and 2.9 along c). The plasmon is given for light polarised across c, where the crystal conducts best. That polarisation's ε₁ first rises through zero at 0.62 eV, but with an ε₂ of 18 that is too damped to count as a plasmon. The lowest zero that is sharp, or has little loss, is the plasmon at 12.25 eV.", "Up to 8 eV, the mean ε₂ of the transitions between bands has local peaks of 39 at 1.0 eV, 38 at 1.8 eV, 18 at 2.9 eV and 13 at 5.0 eV. For light polarised across c, the ε₂ of the transitions between bands is already over 1 at 0.3 eV, the lowest energy that is looked at, so no onset is given. A clear window, in which it stays under 1 just above the plasmon, is looked for only where the plasmon lies under 5 eV.", "At 633 nm, depending on the polarisation, it reflects 64% across c and 59% along c, a contrast of 5 points.", "Between 0.5 and 5 eV, a small sphere of it in water absorbs with its most prominent peak at 4.24 eV, where its cross-section for each volume is 50 μm² per μm³ and ε is −2.1 + 5.6i for the polarisation that absorbs most. The sphere's plasmon needs ε₁ near −3.5 and a small ε₂.", "From 3.96 eV to 4.37 eV, ε₁ is negative for one polarisation and positive for another, and that is the widest of several such stretches. But to count as hyperbolic it has to be larger in size than ε₂ in both, and no such range is 0.05 eV wide. Within that stretch it comes nearest at 4.24 eV, where ε is 1.9 + 9.4i across c and −2.1 + 5.6i along c."]}, "run_times": {"this_property": ["r²SCAN single point with independent-particle optics (4 atoms, 968 k-points, 484-point k-mesh for the optics, 63 bands, k·p interpolation between the k-points): 68 s on 4 vCPUs (Intel Xeon)."]}}